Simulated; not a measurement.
{"formula": "Mg2Ag5Au", "space_group": "Pbam", "property": "electric field gradients and quadrupole couplings", "method": {"name": "r²SCAN", "program": "dft", "known_error": "These runs use's own PAW data, which differ from the ground state's."}, "notes": ["The gradients are for atoms at rest. Vzz is the tensor's principal value of largest size. A coupling is the size of eQVzz/h, for the isotope's tabulated quadrupole moment Q (Stone, IAEA, INDC(NDS)-0833, 2021). A site's number counts its element's sites in the structure's order.", "Spin–orbit coupling is left out, which can move the gradients at and beside Au. In our tests it moved some heavy elements' by next to nothing, and Bi's in Bi₂Se₃ by over half."], "caution": "Some of these results are doubtful; see the notes after them.", "structure": {"cell": {"a": 5.833, "b": 11.682, "c": 4.091}, "sites": [["Mg", "4g", 0.2331, 0.3798, 0], ["Ag", "2b", 0, 0, 0.5], ["Ag", "4g", 0.2345, 0.1288, 0], ["Ag", "4h", 0.0152, 0.7498, 0.5], ["Au", "2d", 0, 0.5, 0.5]], "relaxed_in": "r²SCAN", "starting_structure": "a calculated one from the Alexandria database"}, "values": {"sites": {"Mg": {"Vzz_1e21_V_per_m2": 0.2, "asymmetry": 0.22, "isotope": "25Mg", "quadrupole_coupling_size_MHz": 0.946, "highest_NQR_line_MHz": 0.281}, "Ag1": {"Vzz_1e21_V_per_m2": -3.73, "asymmetry": 0.38}, "Ag2": {"Vzz_1e21_V_per_m2": -3.07, "asymmetry": 0.48}, "Ag3": {"Vzz_1e21_V_per_m2": -3.26, "asymmetry": 0.18}, "Au": {"Vzz_1e21_V_per_m2": -8.15, "asymmetry": 0.62, "Vzz_axis": "at 87° to its shortest bond (to Mg)", "isotope": "197Au", "quadrupole_coupling_size_MHz": 108, "highest_NQR_line_MHz": 57.3}}}, "ground_state": {"method": "r²SCAN", "program": "dft", "energy_above_hull_meV_per_atom": 25, "magnetic_order": "none"}, "notes_on_the_results": {"notes": ["By Löwdin's projections in the DFT code, Au's d orbitals hold 9.81 electrons, and dxy + dx²−y² − (dxz + dyz)/2 − dz² is +0.01, with z along the axis of Vzz. These counts move charge from anions to cations, so they compare only between sites with like neighbours, and to about 0.03 electron. A positive imbalance makes Vzz more positive, but uneven p orbitals, which aren't counted, often outweigh it.", "The gradient at Au is less sure than the known error says. Those of linear gold(I) were 11 to 38% too small, and those of square-planar gold(III) up to 1.9 mm/s off, most of all where the measured one is near zero.", "At Mg, Ag1, Ag2 and Ag3, a coarser mesh of k-points may change the gradient by up to a quarter, or by 0.04 × 10²¹ V/m² where it is small."]}, "run_times": {"this_property": ["r²SCAN single point with electric field gradients (16 atoms, 640 k-points): 2.5 min on 4 vCPUs (Intel Xeon).", "r²SCAN single point with electric field gradients on a coarser k-mesh as a check (16 atoms, 324 k-points): 38 s on 4 vCPUs (Intel Xeon).", "r²SCAN single point (16 atoms, 324 k-points): 42 s on 16 vCPUs (Intel Xeon).", "Together these used 24 vCPU-minutes."]}}